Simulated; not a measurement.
{"formula": "Ca2Mg3Ga4", "space_group": "Cmce", "property": "Bader charges", "method": {"name": "r²SCAN, with Bader's analysis of the density", "program": "our DFT code", "known_error": "In our tests on over 100 crystals, our DFT code's and VASP's mean charges of an element differed by 0.01 e in the median, and by about 0.3 e at most, in perchlorates, where our DFT code's match a calculation with all the electrons."}, "notes": ["Sites are numbered by element in the order of the structure's list, and are given only where an element's atoms differ by 0.05 e or more.", "A Bader charge is not an oxidation state: in a salt it's usually smaller, and in an alloy it also counts how the atoms share the space.", "Our own script averages the atoms' charges, and gives any maximum of the density on a bond between two like atoms of a non-metal or metalloid to those atoms.", "Electrons between the atoms, as in an electride, count as an atom's unless the density has a maximum there."], "structure": {"cell": {"a": 6.088, "b": 17.202, "c": 7.539}, "sites": [["Ca", "8f", 0, 0.0949, 0.3964], ["Mg", "4a", 0, 0, 0], ["Mg", "8e", 0.25, 0.2609, 0.25], ["Ga", "8e", 0.25, 0.4257, 0.25], ["Ga", "8f", 0, 0.1607, 0.0052]], "relaxed_in": "r²SCAN", "starting_structure": "a calculated one from the Alexandria database"}, "values": {"mean_charges_e": {"Ca": 1.32, "Mg": 1.39, "Ga": -1.71}, "charges_of_unlike_sites_e": {"Ga1": -1.31, "Ga2": -2.1}, "mean_basin_volumes_Å3": {"Ca": 15.5, "Mg": 8.4, "Ga": 35.3}}, "ground_state": {"method": "r²SCAN", "program": "our DFT code", "energy_above_hull_meV_per_atom": 83, "magnetic_order": "none"}, "run_times": {"this_property": ["Our DFT code, r²SCAN single point with Bader charges (18 atoms, 216 k-points): 34 s on 16 vCPUs (Intel Xeon)."]}}